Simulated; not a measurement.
{"property": "binding of a point defect to a dislocation", "host": "GaN", "host_structure": "wurtzite", "dislocation": "threading edge (a-type) dislocation", "burgers_vector": "1/3⟨11-20⟩, 3.18 Å long", "line": "[0001]", "glide_plane": "{1-100}", "form": "5/7 ring (rings as seen along the line)", "defect": "Mn in place of Ga", "series": ["Substitutes for Ga, and its vacancy, at the threading edge (a-type) dislocation (5/7 ring) in GaN, by defect", "Mn in place of Ga at the dislocations of GaN, by dislocation"], "definition": "The defect's energy in the perfect crystal less that at its best place found at the core, each over the same cell without it, so that a positive value means attraction. The defect is defined by the atoms added and removed, and may take any shape. The main value has the Fermi level 51% of the way up each method's own gap, which is about as near to the middle as the clean cores stay neutral in HSE06, and on each side the charge that HSE06 makes stable there, among those found. The cores' own bands keep their filling.", "cell": "A periodic cell of 680 atoms, 10.4 Å long along the line, has two straight dislocations of opposite sign. Each lies 17 Å from the nearest other, and the cell was strained to cancel its mean stress, except along the line. One dislocation takes the defect.", "method": "Plane-wave PAW DFT in our DFT code, at 0 K, with no vibrations or spin–orbit coupling. Every run has a cutoff of 330 eV (the middle of its fade, and below the program's default for many elements) and Gaussian smearing of 0.01 eV. r²SCAN relaxed the structures, at its own lattice. The values in HSE06 and a dielectric-dependent r²SCAN hybrid (18.4% exact exchange, which is 1/ε∞ in r²SCAN) are single points on those. Each supercell's energy follows our DFT code's search for lower electronic states, magnetic ones included. The reference is a perfect supercell of 672 atoms with the same length along the line. Forces are under 0.02 eV/Å, at the k-point (¼, ¼, ¼). Charged cells have Kumagai and Oba's correction, with r²SCAN's static permittivity (a mean of 9.9), and the two cells are aligned by the potential at the atoms farthest from the cores. A charge counts only where our own test finds its carriers bound to the defect, and not spread through the cell or along a core. A carrier that only a hybrid's own relaxation would trap is missed.", "search": "At the core the learned potential PET-OMat made 62 relaxations, from unlike sites and from random leaps. At each charge of the main search another learned potential relaxed 42 starts. DFT relaxed 20 structures: the lowest of those and some sites picked for their strain or bonding, and at other charges its own lowest and some with a bond opened. The perfect crystal was searched likewise, with 6 in DFT.", "known_errors": "This kind of calculation missed its small check against measurements. In Si, r²SCAN binds neutral O 44% and neutral B 90% more strongly than measured, and neutral Au 53% more weakly, though measurements average over sites. A weaker check of sites, mostly against images of nitride alloys, passed with 9 of 10: in eight cases in GaN, AlN and diamond (four from one experiment) r²SCAN puts the solute on the observed side of the core, as its size alone would, and in GaN it picks the dislocation that gathers more Al, but not the one that gathers more Mg. Binding energies in other hosts, and the charge levels, are unchecked. In 15 repeats, a cell with 1.8 times the atoms changed r²SCAN's binding by 0.025 eV (3%) on average, and by up to 0.08 eV (20%) for a charged dopant in GaAs. In 5, a longer line changed it by 0.016 eV (1%) on average. In 29 random cases, two searches from different seeds, one twice as wide and neither with exchanges of atoms, gave main values within 0.05 eV in 25. For a vacancy and an interstitial in SiC they differed by 0.6 and 0.7 eV (19 and 66%). In 6 cases the energy at some charge differed by over 0.1 eV, so the other charges and the levels are less sure. On 67 bindings in 14 semiconductors, r²SCAN in VASP differed by 0.024 eV (2%) on average, and at most by 0.18 eV (43%), for Cu in InP. That leaves out five in which VASP ended in another spin state, and those in which it gave no value. In 58 tests of r²SCAN, PBEsol and RPBE on small cells, these settings gave forces within 0.5% of those at 600 eV with the default cores.", "charge": {"at_the_core": 1, "in_the_perfect_crystal": -1}, "binding_energy_eV": {"r²SCAN": 1.46, "HSE06": 1.15, "dielectric-dependent r²SCAN hybrid": 0.95}, "agreement": "All find attraction. They span 0.51 eV, or 43% of their mean size.", "by_charge": {"+2": {"r²SCAN at the core": "leaves holes in a band", "r²SCAN in the perfect crystal": "4 N at 1.81–1.82 Å, 2.0 μB"}, "+1": {"r²SCAN at the core": "3 N at 1.85–1.91 Å, 3.0 μB", "r²SCAN in the perfect crystal": "4 N at 1.88–1.91 Å, 3.0 μB", "binding_eV": {"r²SCAN": 1.66, "HSE06": 1.96}}, "0": {"r²SCAN at the core": "3 N + 1 Ga at 1.93–2.37 Å, 4.0 μB", "r²SCAN in the perfect crystal": "4 N at 1.92–2.01 Å, 4.0 μB", "binding_eV": {"r²SCAN": 0.93, "HSE06": 1.08}}, "−1": {"r²SCAN at the core": "4 N at 2.13–2.19 Å, 5.0 μB", "r²SCAN in the perfect crystal": "4 N at 2.06–2.07 Å, 5.0 μB", "binding_eV": {"r²SCAN": 0.89, "HSE06": 0.94}}, "−2": {"r²SCAN at the core": "leaves electrons in a band", "r²SCAN in the perfect crystal": "leaves electrons in a band"}}, "charge_levels": {"about": "Transitions between the charges that count, in eV above the perfect crystal's valence edge, so with no shallow, hydrogen-like ones. HSE06 has only the charges that r²SCAN makes stable, or nearly so, in or near its gap, at the core or in the crystal. The core's are given only within the window in which the clean core stays neutral, as judged by the clean array's bands and by opening a bond to trap two carriers, with like trials of one.", "r²SCAN": {"crystal's_gap": 2.37, "in_the_perfect_crystal": {"+2/+1": 0.42, "+1/0": 0.8, "0/−1": 1.42}, "window": [1.14, 1.99], "at_the_core": {"+1/−1": 1.5}, "binding_eV_with_the_Fermi_level_at_the_window's_ends": [1.32, 0.89]}, "HSE06": {"crystal's_gap": 3.21, "in_the_perfect_crystal": {"+2/+1": 0.45, "+1/0": 0.85, "0/−1": 1.62}, "window": [1.6, 2.8], "at_the_core": {"+1/0": 1.72, "0/−1": 1.76}, "binding_eV_with_the_Fermi_level_at_the_window's_ends": [1.2, 0.94]}}, "by_place": {"about": "r²SCAN's binding at each unlike place that it relaxed, with the charge 0 there and in the perfect crystal.", "columns": ["x from the core's middle (Å)", "y", "the clean site's volume (% over the crystal's)", "nearest atoms", "binding (eV)"], "rows": [[-1.3, -0.1, 12.8, "3 N + 1 Ga at 1.93–2.37 Å", 0.93], [1.4, -0.1, 13.2, "3 N + 1 Ga at 1.93–2.37 Å", 0.93], [0.1, 3.7, 14.3, "4 N at 2.13–2.19 Å", 0.77], [-1.4, -1.8, -6.1, "4 N at 1.91–1.96 Å", 0.59], [3.1, -2.7, -5.3, "4 N at 1.86–2.00 Å", 0.48], [-13.5, 0.7, 0.1, "4 N at 1.96–1.99 Å", 0.04, "between the dislocations"], [0.1, -4.7, -6.9, "4 N at 1.89–1.97 Å", 0.03]]}, "structures_in_r²SCAN": {"about": "Of the main states. Atoms are given in Å from the guest, with z along the line, and at the core y normal to {1-100}. The crystal's nearest neighbours are 1.95 Å apart. A Löwdin charge depends on its basis, and suits only a comparison of the two places.", "clean_core": {"period_ang": 5.18, "in_5.18_ang_of_line": {"rings_of_3_4_5_or_7_atoms": {"4": 1, "5": 2, "7": 2}, "atoms_without_their_four_usual_neighbours": {"Ga bonded to 1 Ga and 3 N": 2, "N bonded to 3 Ga and 1 N": 2}}, "shortest_and_longest_bonds_ang": {"Ga–N": [1.87, 2.1], "Ga–Ga": [2.23, 2.23], "N–N": [1.57, 1.57]}, "least_and_greatest_bond_angle_deg": [81, 135]}, "at_the_core": {"ang_from_the_core's_middle": 1.3, "side": "level with its middle", "clean_site's_Voronoi_volume_percent_over_the_crystal's": 12.8, "clean_site's_neighbours": {"Ga": 1, "N": 3}, "electron's_potential_energy_at_the_clean_site_over_the_far_atoms'_eV": 0.51, "nearest_atoms": "3 N at 1.85–1.91 Å", "ang_off_its_site": 0.37, "host_atoms_that_moved_over_0.3_bonds": 0, "Lowdin_charge_e": 1.15, "moment_added_to_the_cell_muB": 3.0, "guest's_Hirshfeld_moment_muB": 2.84, "charge_correction_eV": 0.06, "atoms": ["Mn 0.00 0.00 0.00", "N -0.99 1.28 -0.89", "N -0.06 -1.68 -0.81", "N 0.63 -0.04 1.81", "Ga 2.39 0.03 -0.21", "Ga -2.68 0.40 -0.19", "N 2.18 -0.01 1.77", "Ga -0.86 1.28 2.44", "Ga -0.02 -1.81 2.47", "Ga -1.61 -2.61 -0.16", "N -2.53 0.40 1.77", "Ga 1.36 -2.80 -0.15", "Ga -0.48 3.08 -0.18", "Ga -0.80 1.27 -2.80", "Ga -0.02 -1.73 -2.75", "N 2.78 -1.73 -0.84", "N -2.97 -1.42 -0.82", "N 0.58 0.00 -3.42"]}, "in_the_perfect_crystal": {"nearest_atoms": "4 N at 2.06–2.07 Å", "ang_off_its_site": 0.01, "host_atoms_that_moved_over_0.3_bonds": 0, "Lowdin_charge_e": 1.31, "moment_added_to_the_cell_muB": 5.0, "guest's_Hirshfeld_moment_muB": 4.31, "charge_correction_eV": 0.05, "atoms": ["Mn 0.00 0.00 0.00", "N 0.00 0.00 2.06", "N 1.69 -0.98 -0.68", "N 0.00 1.95 -0.68", "N -1.69 -0.98 -0.68", "Ga -1.60 -0.92 -2.59", "Ga 1.60 -0.92 -2.59", "Ga 0.00 1.85 -2.59", "Ga -1.58 -0.91 2.60", "Ga 0.00 1.83 2.60", "Ga 1.58 -0.91 2.60", "Ga -3.18 -0.01 0.00", "Ga 3.18 -0.01 0.00", "Ga 1.60 -2.75 0.00", "Ga 1.58 2.76 0.00", "Ga -1.58 2.76 0.00", "Ga -1.60 -2.75 0.00", "N 0.00 0.00 -3.23"]}}, "run_times": ["r²SCAN relaxation of the host alone in the dipole's cell, with a search for lower electronic states, in our DFT code (680 atoms): 716 s on 32 vCPUs (AMD EPYC).", "a search of a defect's sites and shapes, with the learned potential PET-OMat, 2 runs (672 to 680 atoms): 128 to 150 s each on 16 vCPUs (AMD EPYC).", "r²SCAN relaxation of the defect in the dipole's cell, with a search for lower electronic states, in our DFT code, 20 runs (680 atoms): 86 to 341 s each on one H100.", "relaxations with a learned potential, and not DFT, 10 runs (672 to 680 atoms): 5 to 12 s each on one shared H100.", "HSE06 single point of the defect in the dipole's cell, with a search for lower electronic states, in our DFT code, 3 runs (680 atoms): 162 to 191 s each on one H100.", "HSE06 single point of the host alone in the dipole's cell, with a search for lower electronic states, in our DFT code (680 atoms): 82 s on one H200.", "r²SCAN relaxation of carriers that the clean core traps, in the dipole's cell, with a search for lower electronic states, in our DFT code, 8 runs (680 atoms): 849 to 7,930 s each on 32 vCPUs (AMD EPYC, Intel Xeon).", "HSE06 single point of carriers that the clean core traps, in the dipole's cell, with a search for lower electronic states, in our DFT code (680 atoms): 81 s on one H200.", "HSE06 single point of carriers that the clean core traps, in the dipole's cell, with a search for lower electronic states, in our DFT code, which lacked memory, which ended unfinished, 2 runs: 1,115 to 1,373 s each on 60 vCPUs (Intel Xeon).", "HSE06 single point of carriers that the clean core traps, in the dipole's cell, with a search for lower electronic states, in our DFT code (680 atoms): 106 s on one H100.", "HSE06 single point of carriers that the clean core traps, in the dipole's cell, with a search for lower electronic states, in our DFT code (680 atoms): 3,462 s on 32 vCPUs (Intel Xeon).", "dielectric-dependent r²SCAN hybrid single point of the defect in the dipole's cell, with a search for lower electronic states, in our DFT code (680 atoms): 305 s on one H100.", "dielectric-dependent r²SCAN hybrid single point of the host alone in the dipole's cell, with a search for lower electronic states, in our DFT code (680 atoms): 101 s on one H200.", "r²SCAN relaxation of the host alone in the perfect supercell, with a search for lower electronic states, in our DFT code (672 atoms): 531 s on 32 vCPUs (AMD EPYC).", "r²SCAN relaxation of the defect in the perfect supercell, with a search for lower electronic states, in our DFT code, 2 runs (672 atoms): 6,752 to 7,991 s each on 32 vCPUs (Intel Xeon).", "r²SCAN relaxation of the defect in the perfect supercell, with a search for lower electronic states, in our DFT code, 4 runs (672 atoms): 91 to 178 s each on one H100.", "HSE06 single point of the defect in the perfect supercell, with a search for lower electronic states, in our DFT code, 4 runs (672 atoms): 112 to 298 s each on one H100.", "HSE06 single point of the host alone in the perfect supercell, with a search for lower electronic states, in our DFT code (672 atoms): 81 s on one H100.", "dielectric-dependent r²SCAN hybrid single point of the defect in the perfect supercell, with a search for lower electronic states, in our DFT code (672 atoms): 209 s on one H100.", "dielectric-dependent r²SCAN hybrid single point of the host alone in the perfect supercell, with a search for lower electronic states, in our DFT code (672 atoms): 99 s on one H200."]}